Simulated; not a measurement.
{"formula": "TlBF4", "space_group": "Pnma", "property": "elastic stiffness", "method": {"name": "r²SCAN, from the stresses under strains of about 1% with the atoms relaxed, at 0 K", "program": "dft", "known_error": "In our tests of r²SCAN on semiconductors and insulators without moments, the bulk modulus was typically 6% from the measured one (167 crystals), and the shear modulus 4%, mostly too high (57)."}, "notes": ["The constants are the independent ones, in Voigt's notation, with x along a and y in the plane of a and b.", "The first three moduli are a polycrystal's, as Hill's means of Reuss's and Voigt's bounds, and they give the sound speeds and the Debye temperature. The hydrostatic bulk modulus is a single crystal's, in the limit of zero pressure. The minimum conductivity is Cahill's estimate of what vibrations alone would carry in the same solid fully disordered, at high temperature, and isn't the crystal's.", "An elastically stable crystal can still have unstable vibrations.", "The values leave out spin–orbit coupling.", "The remaining notes are on the crystal's structure and ground state.", "Without spin–orbit coupling, the gap in r²SCAN of a halide of Tl or Pb is typically about 10% too narrow.", "With spin–orbit coupling a gap in r²SCAN is usually too narrow, so it needn't be nearer the real one than the gap without."], "caution": "Some of these results are doubtful; see the notes after them.", "structure": {"cell": {"a": 9.136, "b": 5.56, "c": 7.265}, "sites": [["Tl", "4c", 0.1839, 0.25, 0.1653], ["B", "4c", 0.0655, 0.25, 0.6914], ["F", "4c", 0.1807, 0.25, 0.5641], ["F", "4c", 0.4305, 0.25, 0.8968], ["F", "8d", 0.0778, 0.0444, 0.8044]], "relaxed_in": "r²SCAN", "starting_structure": "a measured one from the Crystallography Open Database"}, "values": {"bulk_modulus_GPa": 22.0, "shear_modulus_GPa": 5.8, "young_modulus_GPa": 15.9, "poisson_ratio": 0.38, "elastically_stable": true, "elastic_constants_GPa": {"C11": 32.5, "C12": 24.5, "C13": 13.2, "C22": 29.6, "C23": 13.9, "C33": 33.5, "C44": 2.5, "C55": 7.2, "C66": 9.3}, "density_g_per_cm3": 5.24, "hydrostatic_bulk_modulus_GPa": 21.8, "bulk_modulus_bounds_GPa": [21.8, 22.1], "shear_modulus_bounds_GPa": [4.8, 6.7], "universal_anisotropy_index": 2.0, "bulk_over_shear_modulus": 3.8, "young_moduli_along_x_y_z_GPa": [12.1, 10.6, 26.7], "linear_compressibilities_along_x_y_z_per_TPa": [11.5, 15.4, 18.9], "longitudinal_sound_speed_km_per_s": 2.38, "transverse_sound_speed_km_per_s": 1.05, "mean_sound_speed_km_per_s": 1.18, "debye_temperature_K": 142, "minimum_lattice_thermal_conductivity_W_per_m_K": 0.4}, "measured": ["Measured: bulk modulus 16.8 GPa."], "ground_state": {"method": "r²SCAN", "program": "dft", "energy_above_hull_meV_per_atom": 0, "magnetic_order": "none"}, "notes_on_the_results": {"notes": ["The crystal is so anisotropic that its polycrystal's shear modulus, and what follows from that, is only a rough guide."]}, "run_times": {"this_property": ["r²SCAN relaxation in a fixed cell for the elastic constants, 7 runs (24 atoms, 48 k-points): from 7 s (1 step) to 20 s (5 steps) on 16 vCPUs (AMD EPYC), summing to 1.9 min."]}}